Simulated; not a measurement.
{"formula": "Cu2ZnGeTe4", "space_group": "I-4", "property": "point defect", "of": {"defect": "F on Te's site"}, "method": {"name": "r²SCAN+rVV10 supercell at one k-point, searched from several starting structures in PBEsol, corrected for its size, and set against HSE06's band edges", "program": "VASP 6.6.1, with our DFT code for the band edges and the permittivity, and pydefect 0.10.1 for the correction", "known_error": "Twenty donors' levels were 0.15 eV from measured ones on average, but the seven deeper than 0.1 eV were 0.4 off and the worst 1.4; formation energies were 0.5 eV off for Schottky and Frenkel pairs, nearly all in halides, and a like calculation of neutral oxygen vacancies was 0.8 eV off; those tests had no host whose gap r²SCAN closes."}, "notes": ["Charges from +1 to −1 were calculated, in a supercell of 48 atoms whose images lie 11.2 Å apart. There, at one mean-value k-point, away from Γ, VASP relaxed eight defect structures with PBEsol, and then, with r²SCAN+rVV10, the best at each charge that the defect held. A relaxation stops, often at its first step in the second functional, once it is predicted to gain under 4 meV more in the first or 8 meV in the second, and that gain is counted. One that runs out of steps may have up to 50 meV left. The size correction (after Kumagai and Oba) uses a static permittivity of 14.5 to 14.8 by axis, from our DFT code's perturbation theory with r²SCAN. That functional gives this crystal a direct gap of only 0.22 eV, so the permittivity is a rough one, from a coarse k-mesh that avoids the points of high symmetry.", "F₂ is taken as no richer than at 1000 K and 1 bar, and all else is at 0 K.", "The remaining notes are on the crystal's structure and ground state.", "r²SCAN+rVV10 puts Cu's and Ag's filled d levels too high, so such a compound's gap is typically 0.6 to 1.1 eV too narrow, and can close."], "caution": "Some of these results are doubtful; see the notes after them.", "values": {"host_band_gap_eV": 0.55, "stable_charges": null, "transition_levels": [{"charges": "0/-1", "above_valence_band_eV": null, "below_conduction_band_eV": null}], "formation_energy_with_fermi_level_at_valence_band_top_eV": {"0": null, "-1": 2.05}, "formation_energy_with_fermi_level_in_mid_gap_eV": null, "growth_for_these_energies": {"favours_the_defect": "most", "chemical_potentials_from_elements_at_0_K_eV": {"F": -3.46, "Te": -0.14}, "in_equilibrium_with": ["the phases into which the crystal would decompose, in its place", "elemental Ge", "solid ZnTe from the Materials Project", "solid Cu₃GeTe₄ (structure by analogy)", "solid ZnF₂ from the Materials Project"]}}, "structure": {"cell": {"a": 5.991, "c": 11.923}, "sites": [["Cu", "2a", 0, 0, 0], ["Cu", "2c", 0, 0.5, 0.25], ["Zn", "2b", 0, 0, 0.5], ["Ge", "2d", 0, 0.5, 0.75], ["Te", "8g", 0.239, 0.2491, 0.1236]], "relaxed_in": "r²SCAN+rVV10", "starting_structure": "a calculated one from the Materials Project"}, "ground_state": {"method": "r²SCAN+rVV10", "program": "our DFT code", "energy_above_hull_meV_per_atom": 11, "magnetic_order": "none"}, "notes_on_the_results": {"notes": ["Aligned by the mean electrostatic potential, HSE06's valence-band top lies 0.38 eV below r²SCAN+rVV10's, and its conduction-band bottom 0.12 eV above r²SCAN+rVV10's, whose gap is 0.05 eV with the supercell's settings. Since its bands meet or nearly do, r²SCAN+rVV10's edges needn't be the same states as HSE06's, so whatever rests on them is rough. Spin–orbit coupling is left out, and may narrow that gap by up to a few tenths of an eV. Unless it is said below, a deep level stays put while those edges move, so its depth changes by that edge's shift.", "At a charge of −1, it has 1 Zn at 1.93 Å and 1 Cu at 2.14 Å, where Te had 2 Cu at 2.54 to 2.57 Å, 1 Zn at 2.62 Å and 1 Ge at 2.64 Å, and lies 0.9 Å off the site.", "These energies put the crystal 11 meV per atom above its competing phases of other formulas, which is within the functional's error, so it is taken as level with them, which narrows the chemical potentials' range or fixes them.", "By a count of its electrons it could be a donor, but no run at a positive charge gave a state that is counted. r²SCAN's valence band lies above HSE06's, and may cover a donor level. So any level near that band may be wrong, and a positive charge may be stable. The hole at a charge of 0 may then be deep, so that charge's energy and levels aren't settled. That charge may be the lowest in mid-gap, so the energy there isn't settled.", "These numbers aren't settled, and are only for information. The charges that came out stable are 0 and −1. With the Fermi level at the valence-band top, the formation energy came out at 2.03 eV at a charge of 0. Counted from the valence-band top, the runs put the level (0/−1) at 0.02 eV. In mid-gap the formation energy came out at 1.78 eV.", "With so narrow a gap in r²SCAN the bands are far from parabolic, so the band mass is rough, and so is a shallow level's depth. Only the nearest neighbours are listed, so longer bonds may be left out."]}, "run_times": {"this_property": ["Our DFT code, r²SCAN single point, 2 runs (8 atoms): 10 s (4×4×4 k-mesh) and 24 s (432 k-points) on 4 vCPUs (AMD EPYC).", "Our DFT code, r²SCAN single point with band energies (8 atoms, 200 k-points, bands at 162 k-points): 18 s on 16 vCPUs (AMD EPYC).", "Our DFT code, r²SCAN single point with band energies, 3 runs (8 atoms): from 11 s (5×5×5 k-mesh, bands at 4 k-points) to 15 s (200 k-points, bands at 3 k-points) on 4 vCPUs (AMD EPYC), summing to 41 s.", "Our DFT code, HSE06 single point with band energies, 2 runs (8 atoms, 75 k-points, bands at 3 k-points): 68 to 72 s each on 16 vCPUs (AMD EPYC).", "Our DFT code, HSE06 single point (8 atoms, 75 k-points): 43 s on 16 vCPUs (AMD EPYC).", "Our DFT code, r²SCAN DFPT permittivity and Born charges with their ground state (8 atoms, 4×4×4 k-mesh): 3.2 min on 16 vCPUs (AMD EPYC).", "Our DFT code, r²SCAN DFPT Γ-point phonons with their ground state (8 atoms, 4×4×4 k-mesh): 11 min on 16 vCPUs (AMD EPYC).", "pydefect, finite-size charge corrections, 7 runs: 2 s each on 4 vCPUs (AMD EPYC), summing to 14 s.", "Its runs, timed or not, include those on the perfect crystal, and any on an element, but not those behind its hull of competing phases."]}}